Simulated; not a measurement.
{"formula": "Ca2Rh4IrB4", "space_group": "Fmmm", "property": "optical response and colour of a metal", "method": {"name": "r²SCAN", "program": "dft", "known_error": "In our tests on 21 metals, its reflectance near 633 nm missed the measured one by 4 percentage points in the median, but by 19 to 28 in copper, TiN and AuAl₂, and in an earlier test by 38 in VN."}, "notes": ["The spectrum is that of independent particles, without local fields or spin–orbit coupling. The free electrons' damping isn't calculated, but taken as 0.1 eV. The transitions between bands are smeared by 0.1 eV, and their lifetimes, which would smooth peaks and dips, are left out.", "A reflectance is a flat surface's at normal incidence, and the colour is that of its mirror reflection in daylight. They and ε are means over polarisations. The film is free-standing and has that mean ε, and the sunlight is AM1.5G. The sphere is far smaller than the wavelength, and a value for a range is a mean over photon energy.", "The lowest plasmon is taken as the first energy at which ε₁ rises through zero with an ε₂ under 2, or under 5 if that zero is sharp. The strongest peak of energy loss can lie far higher. Over 8 eV ε₁ often grazes zero, so the plasmon can be many eV wide, and another zero could have counted. Its energy hasn't been tested against measurement."], "values": {"unscreened_plasma_energy_of_free_electrons_eV": 3.57, "least_unscreened_plasma_energy_over_polarisations_eV": 3.1, "polarisation_of_plasmon_and_onset": "along c", "lowest_plasmon_eV": 17.02, "interband_onset_eV": null, "reflectance_percent": {"450 nm": 44, "550 nm": 47, "633 nm": 55, "650 nm": 55}, "permittivity_at_633_nm": {"ε1": -0.13, "ε2": 21}, "interband_ε2": {"0.5 eV": 21, "0.75 eV": 17, "1 eV": 17, "1.25 eV": 23, "1.5 eV": 27, "2 eV": 20, "3 eV": 12, "5 eV": 7.1}, "plasmonic_quality_−ε1/ε2_at_633_nm": 0.01, "colour_CIELAB": {"L*": 76, "a*": 3, "b*": 4, "C*": 5}, "sunlight_absorbed_by_an_opaque_piece_percent": 49, "daylight_through_a_10_nm_film_percent": 27, "width_of_hyperbolic_range_eV": 0.0, "absorption_of_a_small_sphere_in_water_um2_per_um3": {"400 to 700 nm": 17, "700 to 1350 nm": 4.6}, "mean_interband_ε2_from_800_to_2500_nm": 21}, "structure": {"cell": {"a": 5.455, "b": 9.808, "c": 11.197}, "sites": [["Ca", "8i", 0, 0, 0.3576], ["Rh", "8e", 0.25, 0.25, 0], ["Rh", "8f", 0.25, 0.25, 0.25], ["Ir", "4a", 0, 0, 0], ["B", "16m", 0, 0.1586, 0.1313]], "relaxed_in": "r²SCAN", "starting_structure": "a calculated one from the Open Quantum Materials Database"}, "ground_state": {"method": "r²SCAN", "program": "dft", "energy_above_hull_meV_per_atom": 6, "magnetic_order": "none"}, "notes_on_the_results": {"notes": ["The free electrons' plasma energy is 3.57 eV (3.5 along a, 3.1 along b and 4.1 along c). The plasmon is given for light polarised along c, where the crystal conducts best. That polarisation's ε₁ first rises through zero at 0.87 eV, but with an ε₂ of 16 that is too damped to count as a plasmon. The lowest zero that is sharp, or has little loss, is the plasmon at 17.02 eV.", "Up to 8 eV, the mean ε₂ of the transitions between bands has a local peak of 27 at 1.4 eV. For light polarised along c, the ε₂ of the transitions between bands is already over 1 at 0.3 eV, the lowest energy that is looked at, so no onset is given. A clear window, in which it stays under 1 just above the plasmon, is looked for only where the plasmon lies under 5 eV.", "At 633 nm, by axis, ε is 1.6 + 22i along a, −1.6 + 21i along b and −0.39 + 20i along c. Depending on the polarisation, it reflects 54% along a, 56% along b and 54% along c, a contrast of 2 points.", "The absorption of a small sphere of it in water has no strong, clear peak between 0.5 and 5 eV, but rises to 54 μm² per μm³ by 5 eV. The sphere's plasmon needs ε₁ near −3.5 and a small ε₂.", "From 6.30 eV to 7.35 eV, ε₁ is negative for one polarisation and positive for another, and that is the widest of several such stretches. But to count as hyperbolic it has to be larger in size than ε₂ in both, and no such range is 0.05 eV wide. Within that stretch it comes nearest at 6.96 eV, where ε is −0.28 + 5.2i along a, 1.6 + 5.7i along b and −1.1 + 5.9i along c."]}, "run_times": {"this_property": ["r²SCAN single point with independent-particle optics (11 atoms, 8×8×8 k-mesh, 141 bands, k·p interpolation between the k-points): 2.2 min on 4 vCPUs (AMD EPYC)."]}}